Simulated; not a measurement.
{"formula": "Fe2OBr3", "space_group": "C2/m", "property": "relaxed structure and formation energy", "method": {"name": "r²SCAN+U+rVV10 (U = 2.5 eV on Fe)", "program": "dft", "known_error": "On oxides and halides with a U in our tests, it missed measured formation enthalpies by 0.03 eV per atom and volumes by 2% on average. Its competing phases and elements may have used any of our builds. Put on one zero, their energies agreed within 0.13 meV per atom in nine of ten, but about one magnetic run in fifty ended in another state."}, "notes": ["A learned potential took the relaxation's first steps, and DFT finished it. No distortion of lower symmetry was looked for, except any that an order of spins or orbitals brings, so the crystal may be unstable against one.", "The hull is built from a list of measured and predicted phases of these elements, in the same method. Most of those were relaxed by a learned potential and then loosely by DFT, which in a few left the potential's cell as it was.", "The energies of the metals with a U, and of O₂, F₂ and Cl₂, each have a shift that is fitted to measured formation enthalpies.", "A label such as Fe1 counts that element's sites, in the structure's order.", "The formation energy is relative to Fe's fitted energy, O₂'s fitted energy and solid Br₂.", "Our list of phases has no other structure of this formula, so none was compared.", "Its gap is called direct or indirect in the zone of the magnetic cell, which is twice as large as the crystal's primitive cell and folds its bands.", "In our tests on five chlorides and bromides, the gap in r²SCAN with a U was up to 1.5 eV too narrow.", "r²SCAN+U+rVV10 can choose the wrong magnetic order, or give one to a crystal that really has none."], "caution": "Some of these results are doubtful; see the notes after them.", "values": {"formation_energy_eV_per_atom": -0.902, "energy_above_hull_meV_per_atom": 140, "band_gap_eV": 1.19, "gap_is_direct": false, "least_direct_gap_eV": 1.26, "density_g_per_cm3": 4.65, "volume_Å3_per_atom": 21.86, "magnetic_order": "antiferromagnetic", "kind_of_order_is_decided_in_this_method": true, "net_moment_μB_per_formula_unit": 0.0, "dimensions_of_bonding": 1, "is_polar": false, "nearest_neighbours_Å": {"Fe–O": 2.02, "Fe–Br": 2.56}, "neighbours": {"Fe1": "2 O at 2.02 Å (117° apart) and 4 Br (2 at 2.56, 1 at 2.59 and 1 at 2.62 Å)", "Fe2": "2 O at 2.05 and 2.07 Å (77° apart) and 4 Br (2 at 2.67 and 2 at 2.69 Å) [FeO₂Br₄ trigonal prism]", "O": "4 Fe (2 at 2.02, 1 at 2.05 and 1 at 2.07 Å)", "Br1": "3 Fe (1 at 2.59 and 2 at 2.67 Å)", "Br2": "3 Fe (1 at 2.62 and 2 at 2.69 Å)", "Br3": "2 Fe at 2.56 Å (85° apart)"}, "shortest_distances_of_other_pairs_Å": {"Fe–Fe": 3.22}, "lowest_mixture_of_other_formulas": [{"formula": "FeBr2", "space_group": "P-3m1", "share_of_atoms": 0.5, "formation_energy_eV_per_atom": -0.838, "structure_is_from": "the Materials Project"}, {"formula": "Fe2O3", "space_group": "R-3c", "share_of_atoms": 0.278, "formation_energy_eV_per_atom": -1.715, "structure_is_from": "the Materials Project"}, {"formula": "FeBr3", "space_group": "R-3", "share_of_atoms": 0.222, "formation_energy_eV_per_atom": -0.658, "structure_is_from": "the Materials Project"}], "energy_above_that_mixture_meV_per_atom": 140}, "structure": {"cell": {"a": 16.611, "b": 3.444, "c": 9.738, "beta": 109.63}, "sites": [["Fe", "4i", 0.0785, 0, 0.2495], ["Fe", "4i", 0.4125, 0, 0.0372], ["O", "4i", 0.4563, 0, 0.8636], ["Br", "4i", 0.077, 0, 0.7473], ["Br", "4i", 0.2011, 0, 0.1361], ["Br", "4i", 0.3587, 0, 0.5485]], "relaxed_in": "r²SCAN+U+rVV10 (U = 2.5 eV on Fe)", "before_relaxation": {"source": "a calculated one from the Alexandria database", "space_group": "C2/m", "cell": {"a": 18.455, "b": 3.474, "c": 10.529, "beta": 111.15}, "sites": [["Fe", "4i", 0.0738, 0, 0.2393], ["Fe", "4i", 0.4194, 0, 0.032], ["O", "4i", 0.4593, 0, 0.8689], ["Br", "4i", 0.0707, 0, 0.7646], ["Br", "4i", 0.1853, 0, 0.1336], ["Br", "4i", 0.3668, 0, 0.5698]]}}, "notes_on_the_results": {"notes": ["Through its 2 O and 4 Br, Fe1 shares edges with 6 Fe. Through its 2 O and 4 Br, Fe2 shares edges with 7 Fe.", "The strongest bonds, judged by their lengths, form chains, and the shortest contact between those is Br–Br at 3.80 Å.", "In rougher runs, whose k-points may differ, another magnetic order lies only 0.9 meV per Fe below the one that is given, and has a gap in r²SCAN+U+rVV10 that is about 0.4 eV narrower.", "In its magnetic order, a distortion strains the crystal by up to 0.9% and shifts atoms by up to 0.06 Å, which is averaged out in the structure that is given. Before that averaging, Fe1 has 2 O at 1.99 and 2.05 Å.", "Occupations of the d shells' natural orbitals, out of 1 for each spin, with U = 2.5 eV on Fe: Fe1, majority 1.00 × 3, 0.99 × 2 and minority 0.33, 0.31, 0.11, 0.10, 0.08; Fe2, majority 1.00 × 3, 0.99 × 2 and minority 0.97, 0.15, 0.08, 0.05 × 2.", "The electrons with a U may settle in several states, and this is the lowest that a search found in this cell."]}, "run_times": {"relaxation_and_ground_state": ["The learned potential PET-OMat, first guess at the structure, which DFT may not use (12 atoms): 12 s on 4 vCPUs (AMD EPYC).", "r²SCAN+U+rVV10 single point (12 atoms, 40 k-points, spin-polarised): 2.2 min on 4 vCPUs (Intel Xeon).", "r²SCAN+U+rVV10 single point, 2 runs (12 atoms, spin-polarised, light settings): 17 s (81 k-points) and 36 s (90 k-points) on 16 vCPUs.", "r²SCAN+U+rVV10 search for the lowest filling of the orbitals, 2 runs (12 atoms, spin-polarised, light settings): 7.0 min (12 k-points) and 8.2 min (10 k-points) on 4 vCPUs (Intel Xeon).", "r²SCAN+U+rVV10 search for the lowest filling of the orbitals (24 atoms, 8 k-points, spin-polarised, light settings): 30 s on 16 vCPUs (Intel Xeon).", "r²SCAN+U+rVV10 single point, 2 runs (12 atoms): 16 s (81 k-points, light settings) and 34 s (40 k-points, spin-polarised) on 4 vCPUs (Intel Xeon).", "r²SCAN+U+rVV10 single point, 41 runs (spin-polarised): from 4 s (12 atoms, 81 k-points, light settings) to 54 s (24 atoms, 48 k-points, light settings) on 16 vCPUs, summing to 12 min.", "r²SCAN+U+rVV10 relaxation, 9 runs (spin-polarised): from 10 s (12 atoms, 180 k-points, 2 steps) to 1.9 min (12 atoms, 96 k-points, 7 steps) on 16 vCPUs, summing to 5.2 min.", "r²SCAN+U+rVV10 single point with band energies, 2 runs (24 atoms, 96 k-points, spin-polarised): 86 s (bands at 67 k-points) and 1.8 min (bands at 92 k-points) on 16 vCPUs (Intel Xeon).", "Together these used 7.0 vCPU-hours."]}}